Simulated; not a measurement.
{"formula": "YAm3Ti4O12", "space_group": "P1", "property": "plasma frequency and Fermi velocity", "method": {"name": "r²SCAN+U (U = 1.4 eV on Ti)", "program": "The DFT code and BoltzTraP2 26.3.1", "known_error": "In our tests on 28 metals, its plasma frequencies missed the measured ones by 13% in the median and were mostly too high, most of all in the magnets Fe and FeSn, at 1.7 and 2.6 times the measured."}, "notes": ["BoltzTraP2 interpolated the bands from 1156 irreducible k-points. The sums over the Fermi surface are at 300 K, without spin–orbit coupling. The plasma frequency is Drude's, unscreened. All electrons are taken to have one mean free path λ, which isn't calculated. Correlations that make electrons heavier are left out.", "In reality an actinide's 5f bands are much changed by spin–orbit coupling and by correlation, which are left out, so these figures are only a rough guide wherever those bands reach the Fermi level.", "These figures depend on the U, and this method can leave a real Mott insulator metallic.", "These are the figures of the magnetic order that is given, and can change much with that order.", "The remaining notes are on the crystal's structure and ground state.", "Nearly all the compounds of Am from which the hull is built are copies of like elements' compounds, so a missing competing phase is likelier than usual.", "A partly filled 5f shell has several states in r²SCAN, and a calculation can end in one that is up to 0.1 eV per atom above the lowest, with another gap and another ranking of the magnetic orders. An order of the 5f electrons can distort a crystal far more here than it really does: in our tests it strained a cubic one by 3.5%. In our tests against measurement, r²SCAN bound trivalent americium too weakly, by about 0.8 eV for each Am atom, and tetravalent by 0.4. So it can make americium divalent where it really isn't.", "The ground state's moments on americium are the spins alone, without the orbital moments that spin–orbit coupling brings. In trivalent americium, the usual kind, the orbital moment cancels the spin, so americium may really have no moment.", "r²SCAN puts the filled 5f levels of americium too high and the empty ones too low, which can close a gap, and then makes its magnetic order unreliable.", "r²SCAN+U can choose the wrong magnetic order, or give one to a crystal that really has none."], "caution": "Some of these results are doubtful; see the notes after them.", "values": {"plasma_frequency_eV": 0.19, "rms_fermi_velocity_1e5_m_per_s": 0.74, "resistivity_times_mean_free_path_1e-16_ohm_m2": null, "lowest_plasma_frequency_eV": 0.15, "highest_plasma_frequency_eV": 0.24, "resistivity_times_mean_free_path_along_best_axis_1e-16_ohm_m2": 778, "resistivity_times_mean_free_path_along_worst_axis_1e-16_ohm_m2": null, "spin_polarisation_of_current_percent": 83}, "structure": {"cell": {"a": 5.497, "b": 5.563, "c": 7.778, "alpha": 90.19, "beta": 90, "gamma": 90.02}, "sites": [["Y", "1a", 0, 0, 0], ["Am", "1a", 0.021, 0.8913, 0.4979], ["Am", "1a", 0.4944, 0.3818, 0.4974], ["Am", "1a", 0.5203, 0.4923, 0.9961], ["Ti", "1a", 0.0107, 0.4421, 0.2477], ["Ti", "1a", 0.0117, 0.4419, 0.7476], ["Ti", "1a", 0.5095, 0.9376, 0.2459], ["Ti", "1a", 0.5103, 0.9378, 0.7483], ["O", "1a", 0.0868, 0.4083, 0.9966], ["O", "1a", 0.2108, 0.1497, 0.2808], ["O", "1a", 0.2204, 0.1537, 0.711], ["O", "1a", 0.2974, 0.6435, 0.2878], ["O", "1a", 0.2973, 0.6489, 0.7073], ["O", "1a", 0.4051, 0.9283, 0.9935], ["O", "1a", 0.5829, 0.9404, 0.5018], ["O", "1a", 0.7308, 0.2235, 0.1982], ["O", "1a", 0.7325, 0.2178, 0.7965], ["O", "1a", 0.8103, 0.7351, 0.8031], ["O", "1a", 0.8163, 0.7361, 0.1932], ["O", "1a", 0.9298, 0.4512, 0.4983]], "relaxed_in": "r²SCAN+U (U = 1.4 eV on Ti)", "starting_structure": "a guess, made by putting other elements into another crystal's structure, with its cell estimated from like compounds, by learned potentials and a fit to DFT's volumes"}, "ground_state": {"method": "r²SCAN+U", "program": "dft", "energy_above_hull_meV_per_atom": 16, "magnetic_order": "ferrimagnetic", "kind_of_order_is_decided_in_this_method": false}, "notes_on_the_results": {"notes": ["The plasma frequency is 0.24 eV at 7° from [110], 0.17 at 15° from [1−10] and 0.15 at 14° from c, with a root mean square of 0.19.", "The resistivity times λ is 778 × 10⁻¹⁶ Ω m² at 6° from [110], 1500 at 4° from [1−1−1] and 1600 at 7° from [1−11], with a harmonic mean of 1200. A product of over 999 isn't given as a value, since it is only rough, and the k-mesh's noise can make it far too low.", "The mean plasma frequency is 0.18 eV for the majority spin and 0.05 eV for the minority spin, which add in squares. In these sums the two spins have 0.03 and 0.00 states per eV and atom. With one relaxation time, the current's spin polarisation is 83%, in favour of the majority spin.", "A plasma frequency under 0.2 eV may be mostly the k-mesh's noise.", "In this method it has few carriers, whose number rests on a slight overlap of the bands, so these figures are only rough.", "The remaining notes are on the crystal's structure and ground state.", "The crystal's relaxation began in space group Pm with 20 atoms in the primitive cell, and didn't keep that symmetry.", "The magnetic order is undecided, since the lowest states are too close to rank with confidence.", "The crystal comes out as a metal with its U, which suits insulators: a U favours moments, and an order of charges or orbitals that would open a gap can be missed.", "Spin–orbit coupling takes the ground state's density of states at the Fermi level from 0.07 to 0.46 per eV per atom."]}, "run_times": {"this_property": ["r²SCAN+U single point with band energies, 6 runs (20 atoms, 378 k-points, spin-polarised): from 4.0 min (bands at 148 k-points) to 20 min (bands at 422 k-points) on 16 vCPUs, summing to 53 min.", "BoltzTraP2, band interpolation and Boltzmann transport, 3 runs (20 atoms, 23 bands): from 5 s (148 irreducible k-points) to 10 s (1,156 irreducible k-points) on 4 vCPUs (Intel Xeon), summing to 20 s.", "Together these used 14 vCPU-hours."]}}